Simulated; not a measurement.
{"formula": "NiO2", "space_group": "P-3m1", "property": "shifts of the vibrations at Γ with pressure", "method": {"name": "harmonic modes at Γ, from force constants by displacements in r²SCAN+U+rVV10, in cells with 2% less and more volume, with the shape and atoms relaxed", "program": "The DFT code, with our own scripts for the modes and their slopes", "known_error": "In our tests on 14 insulators without moments, half of 62 measured slopes, all under 10 cm⁻¹ per GPa, were met within 0.4, and nine in ten within 1.1."}, "notes": ["A Grüneisen parameter is −d ln ν/d ln V, and a slope is that times the frequency over the bulk modulus, both at zero pressure and 0 K.", "Polar modes are taken at their transverse frequencies.", "In our tests, two codes' Grüneisen parameters differed by up to 0.15 for lines above 170 cm⁻¹, and mostly by up to 0.4 for those from 90 to 150, and none under 90 was compared.", "The remaining notes are on the crystal's structure and ground state.", "In a compound of low-spin Fe, Co or Ni without moments, the gap in r²SCAN+U+rVV10 can be too wide as well as too narrow."], "structure": {"cell": {"a": 2.77, "c": 4.35}, "sites": [["Ni", "1a", 0, 0, 0], ["O", "2d", "1/3", "2/3", 0.2171]], "relaxed_in": "r²SCAN+U+rVV10 (U = 2.4 eV on Ni)", "starting_structure": "a calculated one from the Materials Project"}, "values": {"highest_mode_slope_cm-1_per_GPa": 1.5, "highest_mode_gruneisen_parameter": 0.09, "least_gruneisen_parameter_of_modes_from_50_cm-1": 0.09, "modes": [{"frequency_cm-1": 546, "symmetry": "Eg", "allowed_in": "Raman", "gruneisen_parameter": 0.23, "slope_cm-1_per_GPa": 3.0, "kinetic_energy_and_motion": "O 100%"}, {"frequency_cm-1": 600, "symmetry": "Eu", "allowed_in": "infrared", "gruneisen_parameter": 0.15, "slope_cm-1_per_GPa": 2.1, "kinetic_energy_and_motion": "O 65%, Ni 35%; stretches Ni–O"}, {"frequency_cm-1": 603, "symmetry": "A1g", "allowed_in": "Raman", "gruneisen_parameter": 0.3, "slope_cm-1_per_GPa": 4.2, "kinetic_energy_and_motion": "O 100%"}, {"frequency_cm-1": 692, "symmetry": "A2u", "allowed_in": "infrared", "gruneisen_parameter": 0.09, "slope_cm-1_per_GPa": 1.5, "kinetic_energy_and_motion": "O 65%, Ni 35%"}], "bulk_modulus_GPa": 43, "percent_change_of_axes_for_1_percent_of_volume": {"a": 0.04, "c": 0.91}}, "ground_state": {"method": "r²SCAN+U+rVV10", "program": "dft", "energy_above_hull_meV_per_atom": 156, "magnetic_order": "none"}, "notes_on_the_results": {"notes": ["A separate calculation of its harmonic spectrum, by frozen waves, found no imaginary mode at its own wavevectors."]}, "run_times": {"this_property": ["r²SCAN+U+rVV10 relaxation in a fixed cell, 5 runs (3 atoms, 1,521 k-points): from 6 s (1 step) to 14 s (3 steps) on 4 vCPUs (AMD EPYC), summing to 55 s.", "r²SCAN+U+rVV10 finite-difference Γ-point phonons with their ground state, 3 runs (3 atoms, 600 k-points): 89 to 97 s each on 4 vCPUs (AMD EPYC), summing to 4.6 min.", "Together these used 22 vCPU-minutes."]}}